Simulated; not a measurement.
{"formula": "CeMn2I8", "space_group": "C2/m", "property": "magnetic ground state among collinear orders", "method": {"name": "r²SCAN+U+rVV10 (U = 1.7 eV on Mn)", "program": "dft", "known_error": "On oxides and halides with a U in our tests, it told rightly whether a magnet has a net moment or is an antiferromagnet in 158 of 184, missed measured ordered moments by 0.3 μB on average, and gave an order to 10 of 11 that really have none."}, "notes": ["The moments are spins alone, and a site's is that within a sphere whose radius is about 0.4 of its atom's shortest bond.", "The values with spin–orbit coupling rest on a further run, with no atom moved and the spins started along c. All the others leave it out.", "r²SCAN leaves the 4f electron of trivalent Ce at the Fermi level, which can make an insulator a metal. A partly filled 4f shell has several states in r²SCAN, and a calculation can end in one that is up to 0.1 eV per atom above the lowest.", "In our tests on five chlorides and bromides, the gap in r²SCAN with a U was up to 1.5 eV too narrow.", "With spin–orbit coupling a gap in r²SCAN+U+rVV10 is usually too narrow, so it needn't be nearer the real one than the gap without."], "caution": "Some of these results are doubtful; see the notes after them.", "values": {"magnetic_order": "antiferromagnetic", "kind_of_order_is_decided_in_this_method": true, "net_moment_μB_per_formula_unit": 0.0, "site_moments_μB": {"Ce": [0.13, -0.13], "Mn": [4.49, -4.49]}, "with_spin_orbit": {"sizes_of_spin_moments_μB": {"Mn": 4.49}}, "without_it_on_the_same_k_points": {"sizes_of_spin_moments_μB": {"Mn": 4.49}}, "list_of_orders": [{"order": "the ground state's order (spins opposed in all of the Mn–Mn pairs at 3.56 Å, all at 6.73 Å and none at 7.70 Å)", "energy_meV_per_magnetic_atom": -22}, {"order": "spins opposed in all of the Mn–Mn pairs at 3.56 Å, none at 6.73 Å and none at 7.70 Å", "energy_meV_per_magnetic_atom": -22}, {"order": "spins opposed in all of the Mn–Mn pairs at 3.56 Å, half at 6.73 Å and none at 7.70 Å", "energy_meV_per_magnetic_atom": -22}, {"order": "spins opposed in all of the Mn–Mn pairs at 3.56 Å, half at 6.73 Å and all at 7.70 Å", "energy_meV_per_magnetic_atom": -21}, {"order": "parallel spins", "energy_meV_per_magnetic_atom": 0}]}, "structure": {"cell": {"a": 11.775, "b": 11.582, "c": 8.075, "beta": 115.25}, "sites": [["Ce", "2a", 0, 0, 0], ["Mn", "4i", 0.3402, 0, 0.3728], ["I", "4i", 0.1313, 0, 0.7623], ["I", "4i", 0.474, 0, 0.7418], ["I", "8j", 0.1861, 0.1859, 0.2376]], "relaxed_in": "r²SCAN+U+rVV10 (U = 1.7 eV on Mn)", "starting_structure": "a calculated one from the Alexandria database"}, "ground_state": {"method": "r²SCAN+U+rVV10", "program": "dft", "energy_above_hull_meV_per_atom": 106}, "notes_on_the_results": {"notes": ["By their coarse meshes of k-points, the list's energies can be several meV off.", "Spins are opposed in all of the Mn–Mn pairs at 3.43 Å. The spins form (001) layers 1.9 to 5.4 Å apart, two up and two down.", "This is the lowest state found from 17 collinear starts. The list's distances and energies, per Mn, are from rougher runs with fewer k-points, on the structure relaxed from parallel spins. With the two compared states relaxed and with the full k-points, this state lies 26 meV per Mn below parallel spins. The list leaves out further states, from −21 up.", "The ground state's band edges weren't searched for again with spin–orbit coupling, so its gap with that may be too wide.", "Its Ce comes out tetravalent, with no moment, which is doubtful in a compound without N, O, F or Cl: in our tests Ce was trivalent in all 30 such compounds that had a gap and a measured structure, though most of their formulas ask for that. So the real crystal, if it exists, may have moments on Ce, and then a narrower gap or none, whatever the method's usual error."]}}